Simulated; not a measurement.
{"formula": "SrCaTc2O8", "space_group": "I-4", "property": "magnetic ground state among collinear orders", "method": {"name": "r²SCAN", "program": "dft", "known_error": "On insulators without a U in our tests, it told rightly whether a magnet has a net moment or is an antiferromagnet in 124 of 135, missed measured ordered moments by 0.4 μB on average, and gave an order to 9 of 22 that really have none. Its competing phases and elements may have used any of our builds. Put on one zero, their energies agreed within 0.13 meV per atom in nine of ten, but about one magnetic run in fifty ended in another state."}, "notes": ["The moments are spins alone, and a site's is that within a sphere whose radius is about 0.4 of its atom's shortest bond. That holds only a third to three quarters of a 4d or 5d ion's spin.", "A label such as Tc1 counts that element's sites, in the structure's order."], "caution": "Some of these results are doubtful; see the notes after them.", "structure": {"cell": {"a": 5.313, "c": 11.731}, "sites": [["Sr", "2a", 0, 0, 0], ["Ca", "2c", 0, 0.5, 0.25], ["Tc", "2b", 0, 0, 0.5], ["Tc", "2d", 0, 0.5, 0.75], ["O", "8g", 0.1357, 0.2494, 0.4208], ["O", "8g", 0.153, 0.744, 0.8258]], "relaxed_in": "r²SCAN", "starting_structure": "a calculated one from the Alexandria database"}, "values": {"magnetic_order": "ferrimagnetic", "kind_of_order_is_decided_in_this_method": true, "net_moment_μB_per_formula_unit": 0.0, "site_moments_μB": {"Tc1": 0.41, "Tc2": -0.41, "O1": 0.06, "O2": -0.06}, "list_of_orders": [{"order": "the ground state's order (spins opposed in all of the Tc1–Tc2 pairs at 3.96 Å, none of the Tc1–Tc1 pairs at 5.31 Å and none of the Tc2–Tc2 pairs at 5.31 Å)", "energy_meV_per_magnetic_atom": -9.5}, {"order": "spins opposed in 3/4 of the Tc1–Tc2 pairs at 3.96 Å, half of the Tc1–Tc1 pairs at 5.31 Å and half of the Tc2–Tc2 pairs at 5.31 Å", "energy_meV_per_magnetic_atom": -7.2}, {"order": "spins opposed in half of the Tc1–Tc2 pairs at 3.96 Å, none of the Tc1–Tc1 pairs at 5.31 Å and none of the Tc2–Tc2 pairs at 5.31 Å", "energy_meV_per_magnetic_atom": -4.7}, {"order": "parallel spins", "energy_meV_per_magnetic_atom": 0}]}, "ground_state": {"method": "r²SCAN", "program": "dft", "energy_above_hull_meV_per_atom": 8}, "notes_on_the_results": {"notes": ["By their coarse meshes of k-points, the list's energies can be several meV off.", "Its opposed Tc moments are equal, as in an antiferromagnet, and it counts as ferrimagnetic only because no symmetry relates their sites. Spins are opposed in all of the Tc1–Tc2 pairs at 3.96 Å and in none of the Tc1–Tc1 pairs at 5.31 Å.", "This is the lowest state found from eight collinear starts. The list's distances and energies, per Tc, are from rougher runs with fewer k-points, on the structure relaxed from parallel spins. With the full k-points, and relaxed only where that promised a gain, this state lies 9.5 meV per Tc below parallel spins. Relaxing this order promised next to no gain, so its structure is the one to which the parallel start relaxed. The list leaves out further states, from −4.2 up.", "Without a U, the gap in r²SCAN of a compound with moments on an open d shell can be several times too narrow."]}}